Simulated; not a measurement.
{"formula": "La5RuPt2", "space_group": "C2/m", "property": "Mössbauer parameters", "of": {"nucleus": "99Ru"}, "method": {"name": "r²SCAN", "program": "dft", "known_error": "In our tests its isomer shifts missed 11 measured ones by 0.06 mm/s on average, of a range of 1.9."}, "notes": ["The parameters are for atoms at rest. Velocities are for the γ ray of 89.4 keV. The coupling is eQVzz, for the excited level's tabulated quadrupole moment Q of +231 mb (Stone, IAEA, INDC(NDS)-0833, 2021).", "The isomer shift is against Ru metal, from the density at the nucleus by a straight line that is fitted to the measured shifts of 11 sites. Four of those are complex ions, which we calculated in salts of our own choice. We haven't compared this nucleus's calculated couplings with measured ones.", "Spin–orbit coupling is left out, which can move the gradients at and beside Pt. In our tests it moved some heavy elements' by next to nothing, and Bi's in Bi₂Se₃ by over half."], "caution": "The crystal's structure or ground state is in some doubt; see the notes after the results.", "values": {"sites": {"Ru": {"isomer_shift_mm_per_s": 0.39, "quadrupole_coupling_mm_per_s": -0.3, "Vzz_1e21_V_per_m2": -3.84, "asymmetry": 0.32, "Vzz_axis": "along b (towards a neighbouring La)"}}}, "structure": {"cell": {"a": 13.139, "b": 5.901, "c": 9.209, "beta": 133.28}, "sites": [["La", "2a", 0, 0, 0], ["La", "4i", 0.2224, 0, 0.6258], ["La", "4i", 0.4156, 0, 0.2084], ["Ru", "2b", 0, 0.5, 0], ["Pt", "4i", 0.3019, 0, 0.391]], "relaxed_in": "r²SCAN", "starting_structure": "a calculated one from the Alexandria database"}, "ground_state": {"method": "r²SCAN", "program": "dft", "energy_above_hull_meV_per_atom": 56, "magnetic_order": "none"}, "notes_on_the_results": {"notes": ["By Löwdin's projections, Ru's d orbitals hold 7.59 electrons, and dxy + dx²−y² − (dxz + dyz)/2 − dz² is −0.03, with z along the axis of Vzz. These counts move charge from anions to cations, so they compare only between sites with like neighbours, and to about 0.03 electron. A positive imbalance makes Vzz more positive, but uneven p orbitals, which aren't counted, often outweigh it.", "The remaining notes are on the crystal's structure and ground state.", "The crystal lies 56 meV per atom above another structure of this formula, one built by analogy with a form of La₅RuSb₂, in space group Pnma."]}, "run_times": {"this_property": ["r²SCAN single point with electric field gradients, 2 runs (8 atoms): 12 s (768 k-points) and 45 s (1,620 k-points) on 16 vCPUs.", "r²SCAN single point (8 atoms, 360 k-points): 11 s on 16 vCPUs (AMD EPYC).", "Together these used 18 vCPU-minutes."]}}